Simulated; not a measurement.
{"film": "amorphous In–Sn oxide (In:Sn = 5:1)", "defect": "an oxygen vacancy", "series": "Oxygen vacancies in amorphous In–Sn oxide (In:Sn = 5:1), from site to site", "method": "Plane-wave PAW DFT in our DFT code, at the one k-point (¼, ¼, ¼) and at the film's own fixed lattice. r²SCAN found the structures, with the middle of a smooth cutoff at 330 eV in the searches and then at 540 eV. HSE06, DD-PBE0 and HISS are single points at those structures, at 510 eV. DD-PBE0 has 1/ε∞ = 0.242 of exact exchange, by the film's calculated ε∞, and HISS is a double range-separated hybrid. An even number of electrons was relaxed without spin, and then tested for a lower magnetic state in r²SCAN, but in the hybrids only at saddles with a narrow gap. \"HSE06, relaxed\" is no single point, but has each structure converged again in HSE06. At each charge DFT relaxed starting structures about the site, and for a full shell that stayed there a learned potential proposed more. The lowest form at the site was taken, which needn't be the lowest in the cell. Where hops were searched, it then settled, step by step, into any lower minimum that it reaches with its electrons kept, either over less than 0.2 eV or, if that minimum is no hop away, by a way no higher than its lowest hop. Values are for the settled form unless they say otherwise. A vacancy lies at that O site of the perfect film which is left over when all O are matched to those by the least movement, so it can move while trapped electrons stay on some of the same metals. An ionised one often settles at another site, and its main level then includes that move. Annealing, which wasn't done, would let an ionised one find lower sites and the glass close up further about it, and so raise its levels. Where no other start held two electrons, some moved metals or an O by 1 to 3 Å to make room for them, and how fast such a form arises is unknown. A formation energy has the Fermi level at the conduction edge, counts O from ½O₂ and H from ½H₂ at rest, and has Kumagai and Oba's correction for a charge's images. A level (q/q′) is the Fermi level at which those charges tie. Levels are counted from the same method's conduction edge in the perfect cell, with its atoms at rest, so a negative one is in the gap and a positive one in the band. That edge is at Γ, from a 2×2×2 mesh. Electrons that spread over more than a quarter of the atoms are the band's, and give no value. Atoms' shares and charges, lengths and harmonic wavenumbers are r²SCAN's. A free energy adds the ideal gas and three modes for each atom that comes or goes, and no other change in the film's vibrations or edges. To see whether the glass itself had relaxed, each full shell's form was undone, with any missing O put back in the best of up to 25 holes. A form one hop away wasn't, and may include such a gain. It's the end of one of the lowest few hops, and others may end lower. A metal counts as bonded to O and to H within 2.65 and 2.45 Å for In and 2.6 and 2.35 Å for Sn. A bond to O is broken or made if it passes that by 0.15 Å on both sides. Coordinates are in Å from the O, the vacant site, the H or the middle of two H.", "film's_making": "The film is modelled by 6 cubic and periodic cells of 155 atoms, with no surface and no hydrogen of their own. They're fully oxidised (In at +3, Sn at +4), so no cation dopes them, and they have no carriers. A learned potential cooled each from a melt, at 30 K/ps from 1,900 to 700 K, at no pressure. Its cations began mixed at random, and cells so small can't show whether they would separate. 3 more of this film's cells were dropped for beginning to crystallise. r²SCAN relaxed the cells to zero pressure, though a cube keeps a shear stress, mostly of 1 to 2 GPa, and aged them: it put a vacancy (neutral, and +2) or a proton at each O, or a hydride beside each metal atom, relaxed, undid that and relaxed again, and kept forms that were over 0.04 eV lower with no O–O or metal–metal bond. A wider search can still find lower ones. A sputtered or ALD film isn't made so, and its structure may differ.", "known_errors": "A random sample of defects was repeated, across some tens of amorphous oxides of In or Sn with various other cations. At the same structures, 34 r²SCAN levels differed in VASP by 0.03 eV, and 70 formation energies by 0.05 (root mean squares; 2 and 4% of the gap). From each method's conduction edge, 136 levels lay on average 0.53 eV higher in r²SCAN than in the RPA with G₀W₀'s edge, and 0.38 higher in HSE06 (20 and 14% of G₀W₀'s gap). DD-PBE0's and HISS's differed from the RPA's by 2 and 4% of it (root mean squares), though their gaps are 19 and 23% wider. None of those was a one-electron level, or that of a hydroxyl's own search. The following tests are of the same methods in amorphous In–Ga–Zn oxides, and not in this film. At 34 sites r²SCAN's search was repeated with twice the effort and another seed. Of their 60 forms, 49 kept their energy within 0.05 eV. Seven came out lower, by up to 0.4 eV (about 30% of r²SCAN's gap), and four higher, by up to 0.75. Forms in five compositions were relaxed again in cells eight times as large, in r²SCAN at the lower cutoff and with no new search. Some bare vacancies then gave their electrons to the band, and fell by 0.4 to 1.5 eV (30% of r²SCAN's gap or more), so the small cell can hold forms that a film wouldn't. They were all three neutral ones whose filled level lay within 0.3 eV of the conduction edge, three of 13 from there to 0.7, and seven of nine at +1 within 0.6, but none of 13 deeper forms. With electrons kept at the defect, 39 levels moved by 0.05 eV (root mean square; 4% of that gap), and 81 formation energies by 0.06, but 20 others, in which more than five atoms move over 0.5 Å, by 0.18 (15%). Where the ionised vacancy barely stays at its site, how far it settles depends on the search. ", "lab_check": "Nothing that this method gives for defects in this film has been checked against measurements. Against six measured amorphous oxides with Sn or Mg, HSE06's gaps were on average 31% too narrow, and HISS's and DD-PBE0's 12 and 15% off (root mean squares). What follows is of the same method in oxides of In, Ga and Zn alone. We found no measured thermodynamic level or formation energy of this defect in an amorphous film, so those and their trends with composition are unchecked. In crystalline ZnO, each method makes the vacancy deep, with no stable +1 charge, as is observed. Its filled level's depth there was 32% (1.0 eV) less than its absorption peak's energy in HSE06, which misses our bar of 0.8 eV, and 9 to 11% less in DD-PBE0 and HISS. With no bar set, 53 neutral vacancies' filled levels in amorphous InGaZnO₄ were compared with the mean optical depths of states in two sorts of transistor, which were put down to vacancies only by comparison with DFT. On average HSE06's were 17 and 31% too shallow, DD-PBE0's 36 and 13% too deep, and HISS's within 15%. HSE06's gap of amorphous InGaZnO₄ is 21% under measured ones, and DD-PBE0's and HISS's are 8 to 9% over.", "cell": {"atoms": "In50 Sn10 O95", "side_Å": 12.66, "film's_density_g/cm³": 6.92}, "site": "cell 5, site 128 (In2Sn), an O that was chosen at random, apart from its cell's others", "that_O_in_the_perfect_film": {"its_metals_(and_how_many_O_each_has)": "Sn at 1.95 Å (6 O), In at 2.13 Å (6 O), In at 2.17 Å (6 O)", "Bader_charge_e": -1.3, "electron's_potential_energy_over_the_mean_at_O_eV": 0.07, "atoms_within_3.5_Å_xyz": "O 0.00 0.00 0.00; Sn 0.90 -0.61 1.62; In -0.52 -0.68 -1.95; In -0.33 2.14 0.12; O -1.54 1.48 -1.52; O 2.76 -0.26 0.85; O 1.12 1.86 1.94; O 0.82 0.71 -2.80; O -0.60 -0.40 2.94; O -0.86 -2.78 -1.12; O 0.86 -2.68 1.35; O 2.03 -1.93 -1.57; O -1.76 2.22 1.57; O -3.15 -0.30 0.71; In -2.66 -2.14 -0.26; O -2.69 -0.85 -2.03"}, "cell's_gap_eV": {"r²SCAN": 1.1, "HSE06": 2.04, "DD-PBE0": 2.65, "HISS": 2.99, "HSE06, relaxed": 2.08}, "calculated_static_permittivity_in_the_correction": 17.0, "charges": [{"charge": "+2", "starting_structures": "27, of which 16 went to another place or bonding", "has_settled_at_another_O_site": {"its_metals_(and_how_many_O_each_has)": "Sn at 2.06 Å (6 O), In at 2.21 Å (6 O), In at 2.32 Å (6 O), In at 2.33 Å (7 O)", "Bader_charge_e": -1.28, "electron's_potential_energy_over_the_mean_at_O_eV": -0.31}, "from_the_chosen_site_Å": 5.36, "film's_change": {"furthest_move": "O by 2.35 Å", "move_over_0.5_Å": "13 O, 1 Sn and 1 In", "bonds_broken": "7 In–O and 4 Sn–O", "bonds_made": "5 In–O and 3 Sn–O"}, "atoms_within_3.5_Å_xyz": "O -1.35 -0.58 0.41; O 1.42 -0.80 0.76; Sn 2.08 0.53 -0.71; In -0.17 -0.61 2.29; In -0.29 -2.37 -0.30; In -2.15 1.36 0.38; O 1.39 2.31 -0.05; O 1.07 0.95 -2.39; O 0.66 1.28 2.85; O -0.34 -2.11 -2.52; O -0.25 -2.73 1.89; O -1.55 2.86 -0.95; O 2.91 -1.24 -1.42", "formation_energy_eV": {"r²SCAN": 1.1, "HSE06": 1.08, "DD-PBE0": 1.64, "HISS": 2.06, "HSE06, relaxed": 1.15}, "of_which_the_images'_correction_in_r²SCAN_eV": 0.26, "formation_energy_at_the_chosen_site,_before_it_settles_eV": {"r²SCAN": 1.61, "HSE06": 1.63, "DD-PBE0": 2.19, "HISS": 2.7, "HSE06, relaxed": 1.69}}, {"charge": "+1", "starting_structures": "4, of which 4 gave electrons to the conduction band", "no_form": "r²SCAN found none here, and the hybrids weren't tried."}, {"charge": "0", "starting_structures": "30, of which 6 gave electrons to the conduction band", "trapped_electrons": {"of_the_highest_filled_level": "Sn with 4 O has 29% (and gains 1.01 e)"}, "film's_change": {"furthest_move": "O by 0.86 Å", "move_over_0.5_Å": "1 O and 1 In", "bonds_broken": "1 In–O", "bonds_made": "2 In–O"}, "atoms_within_3.5_Å_xyz": "Sn 0.61 -0.69 1.34; In -0.53 -0.77 -2.01; O -1.37 1.25 -1.32; In -0.33 2.29 0.23; O 2.70 -0.18 0.77; O 0.85 0.62 -2.74; O -0.83 -2.71 -1.08; O -0.82 -0.61 2.87; O 1.18 2.23 1.81; O 2.01 -1.96 -1.56; O 0.84 -2.79 1.35; O -1.77 2.10 1.68; O -3.22 -0.34 0.70; In -2.70 -2.18 -0.26; O 0.67 3.10 -1.48", "trapped_electrons'_Kohn–Sham_level_eV": {"r²SCAN": -0.41, "HSE06": -0.92, "DD-PBE0": -1.51, "HISS": -1.46, "HSE06, relaxed": -0.88}, "formation_energy_eV": {"r²SCAN": 2.94, "HSE06": 2.73, "DD-PBE0": 2.73, "HISS": 3.18, "HSE06, relaxed": 2.73}, "a_lower_form_one_hop_away": {"hop": "the vacancy moves", "barrier_in_r²SCAN_eV": 1.53, "formation_energy_eV": {"r²SCAN": 2.87, "HSE06": 2.57, "DD-PBE0": 2.58, "HISS": 2.9, "HSE06, relaxed": 2.57}}}], "level_(+2/0)_from_the_conduction_edge_eV": {"r²SCAN": 0.92, "HSE06": 0.83, "DD-PBE0": 0.55, "HISS": 0.56, "HSE06, relaxed": 0.79}, "that_level_with_the_lower_forms_one_hop_away_eV": {"r²SCAN": 0.89, "HSE06": 0.75, "DD-PBE0": 0.47, "HISS": 0.42, "HSE06, relaxed": 0.71}, "stable_charge_at_the_conduction_edge,_before_any_hop": {"r²SCAN": "+2", "HSE06": "+2", "DD-PBE0": "+2", "HISS": "+2", "HSE06, relaxed": "+2"}, "those_methods_agree_on_it": true, "levels_with_every_charge_at_the_chosen_site_eV": {"(+2/0)": {"r²SCAN": 0.66, "HSE06": 0.55, "DD-PBE0": 0.27, "HISS": 0.24, "HSE06, relaxed": 0.52}}, "notes": ["At charge 0, r²SCAN's search found a way under 0.2 eV high on which it gives electrons to the conduction band."], "note_on_the_runs": "A run of rough relaxations has up to four, with the time of all and the steps of the longest.", "run_times": ["rough r²SCAN relaxations of a search, in our DFT code, 43 runs (154 to 155 atoms): 60 to 3,444 s each on 4 vCPUs (AMD EPYC, Intel Xeon).", "relaxations with a learned potential, and not DFT, 2 runs (154 atoms): 5 to 7 s each on one shared H100.", "r²SCAN relaxation and single point, in our DFT code, 5 runs (154 to 155 atoms): 193 to 291 s each on 8 vCPUs (AMD EPYC, Intel Xeon).", "single points in HSE06, DD-PBE0, HISS, with the search for lower states, in our DFT code, 2 runs (154 atoms): 534 to 807 s each on 16 vCPUs (AMD EPYC, Intel Xeon).", "HSE06 relaxation and single point, in our DFT code, 2 runs (154 atoms): 304 to 323 s each on 16 vCPUs (AMD EPYC).", "single points in HSE06, DD-PBE0, HISS, with the search for lower states, in our DFT code, 2 runs (154 to 155 atoms): 45 to 53 s each on one H100.", "HSE06 relaxation and single point, in our DFT code, 2 runs (154 to 155 atoms): 22 to 27 s each on one H100.", "the molecule O₂ in each method, in our DFT code (2 atoms): 290 s on 8 vCPUs (AMD EPYC).", "r²SCAN force constants by finite differences, in our DFT code (155 atoms): 345 s on 8 vCPUs (Intel Xeon).", "single points in r²SCAN, HSE06, DD-PBE0, HISS, with the search for lower states, in our DFT code (155 atoms): 112 s on one H100.", "single points in HSE06, with the search for lower states, in our DFT code (155 atoms): 33 s on one H100."]}